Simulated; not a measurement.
{"formula": "Ca2YScTe4", "space_group": "P2/m", "property": "relaxed structure and formation energy", "method": {"name": "r²SCAN+rVV10", "program": "dft", "known_error": "On compounds with a large volume per atom in our tests, it missed measured formation enthalpies by 0.06 eV per atom and volumes by 1.7% on average. Its competing phases and elements may have used any of our builds. Put on one zero, their energies agreed within 0.13 meV per atom in nine of ten, but about one magnetic run in fifty ended in another state."}, "notes": ["A learned potential took the relaxation's first steps, and DFT finished it. No distortion of lower symmetry was looked for, except any that an order of spins or orbitals brings, so the crystal may be unstable against one.", "The values with spin–orbit coupling rest on a further run, with no atom moved. All the others leave it out.", "The hull is built from a list of measured and predicted phases of these elements, in the same method. Most of those were relaxed by a learned potential and then loosely by DFT, which in a few left the potential's cell as it was.", "In our tests the cohesive energies of 22 transition metals missed by 0.4 eV per atom on average, and a compound carries its elements' errors in proportion.", "The states at the Fermi level are averaged over about 0.1 eV.", "A label such as Ca1 counts that element's sites, in the structure's order.", "Through its 6 Te, Ca1 shares edges with 6 Ca, 4 Y and 2 Sc, and corners with 6 Sc. Through its 6 Te, Ca2 shares edges with 6 Ca, 2 Y and 4 Sc, and corners with 6 Y. Through its 6 Te, Y shares edges with 6 Ca, 2 Y and 4 Sc, and corners with 6 Ca. Through its 6 Te, Sc shares edges with 6 Ca, 4 Y and 2 Sc, and corners with 6 Ca.", "Our list of phases has no other structure of this formula, so none was compared."], "structure": {"cell": {"a": 7.485, "b": 4.321, "c": 7.621, "beta": 109.06}, "sites": [["Ca", "1a", 0, 0, 0], ["Ca", "1e", 0.5, 0.5, 0], ["Y", "1f", 0, 0.5, 0.5], ["Sc", "1g", 0.5, 0, 0.5], ["Te", "2m", 0.2543, 0, 0.7421], ["Te", "2n", 0.2608, 0.5, 0.2629]], "relaxed_in": "r²SCAN+rVV10", "before_relaxation": {"source": "a calculated one from the Alexandria database", "space_group": "P2/m", "cell": {"a": 7.526, "b": 4.35, "c": 7.69, "beta": 109.13}, "sites": [["Ca", "1a", 0, 0, 0], ["Ca", "1e", 0.5, 0.5, 0], ["Y", "1f", 0, 0.5, 0.5], ["Sc", "1g", 0.5, 0, 0.5], ["Te", "2m", 0.2543, 0, 0.7415], ["Te", "2n", 0.2614, 0.5, 0.2637]]}}, "values": {"formation_energy_eV_per_atom": -1.648, "energy_above_hull_meV_per_atom": 51, "cohesive_energy_eV_per_atom": 4.52, "band_gap_eV": 0.0, "states_at_fermi_level_per_eV_per_atom": 0.49, "unenhanced_sommerfeld_coefficient_mJ_per_K2_per_mol_of_atoms": 1.14, "density_g_per_cm3": 5.16, "volume_Å3_per_atom": 29.12, "magnetic_order": "none", "formation_energy_with_spin_orbit_eV_per_atom": -1.639, "band_gap_with_spin_orbit_eV": 0.0, "states_at_fermi_level_with_spin_orbit_per_eV_per_atom": 0.49, "dimensions_of_bonding": 3, "is_polar": false, "nearest_neighbours_Å": {"Sc–Te": 3.0, "Y–Te": 3.06, "Ca–Te": 3.09}, "neighbours": {"Ca1": "6 Te at 3.15 Å [CaTe₆ octahedron, angles 87 to 93°]", "Ca2": "6 Te at 3.09 Å [CaTe₆ octahedron, angles 86 to 94°]", "Y": "6 Te (2 at 3.06 and 4 at 3.07 Å) [YTe₆ octahedron]", "Sc": "6 Te at 3.00 Å [ScTe₆ octahedron]", "Te1": "1 Sc at 3.00 Å, 2 Y at 3.07 Å and 3 Ca (2 at 3.09 and 1 at 3.15 Å)", "Te2": "2 Sc at 3.00 Å, 1 Y at 3.06 Å and 3 Ca (1 at 3.09 and 2 at 3.15 Å)"}, "lowest_mixture_of_other_formulas": [{"formula": "CaTe", "space_group": "Fm-3m", "share_of_atoms": 0.5, "formation_energy_eV_per_atom": -1.927, "structure_is_from": "the Materials Project"}, {"formula": "ScTe", "space_group": "P6_3/mmc", "share_of_atoms": 0.25, "formation_energy_eV_per_atom": -1.363, "structure_is_from": "the Materials Project"}, {"formula": "YTe", "space_group": "P6_3/mmc", "share_of_atoms": 0.25, "formation_energy_eV_per_atom": -1.578, "structure_is_by_analogy": true}], "energy_above_that_mixture_meV_per_atom": 51}, "notes_on_the_results": {"notes": ["The formation energy is relative to fcc Ca, hcp Y (ferromagnetic in r²SCAN+rVV10, unlike the real metal; the moments lower that metal by about 40 meV per Y atom), hcp Sc (ferromagnetic in r²SCAN+rVV10, unlike the real metal; the moments lower that metal by about 40 meV per Sc atom) and trigonal Te.", "The YTe in the mixture lies 35 meV per atom below a measured form, which is in space group Fm-3m (COD 9008769).", "No lower state came from starting with parallel or opposed spins."]}, "run_times": {"relaxation_and_ground_state": ["The learned potential PET-MAD, first guess at the structure, which DFT may not use (8 atoms): 14 s on 4 vCPUs (AMD EPYC).", "r²SCAN+rVV10 single point, 2 runs (8 atoms): 9 s (128 k-points, light settings) and 22 s (48 k-points, spin-polarised) on 4 vCPUs (AMD EPYC).", "r²SCAN+rVV10 single point, 8 runs: from 6 s (8 atoms, 128 k-points, spin-polarised, light settings) to 39 s (16 atoms, 64 k-points, spin-polarised, light settings) on 16 vCPUs (AMD EPYC), summing to 2.7 min.", "r²SCAN+rVV10 relaxation (8 atoms, 168 k-points, 5 steps): 13 s on 16 vCPUs (AMD EPYC).", "r²SCAN+rVV10 single point with band energies (8 atoms, 200 k-points, bands at 297 k-points): 15 s on 16 vCPUs (AMD EPYC).", "r²SCAN+rVV10 single point with density of states (8 atoms, 80 k-points, 640-point k-mesh for the density of states): 9 s on 16 vCPUs (AMD EPYC).", "r²SCAN+rVV10+SOC single point with density of states (8 atoms, 80 k-points, 640-point k-mesh for the density of states): 37 s on 16 vCPUs (AMD EPYC).", "Together these used 66 vCPU-minutes."]}}